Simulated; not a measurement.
{"formula": "C21H13NOS2", "space_group": "P-1", "property": "band gap", "method": {"name": "HSE06, without phonons or spin–orbit coupling, but for the values that name the coupling", "program": "dft", "known_error": ""}, "notes": ["Coordinates of k are in the reciprocal axes of the conventional cell."], "structure": {"cell": {"a": 7.248, "b": 10.033, "c": 11.284, "alpha": 105.77, "beta": 98.83, "gamma": 91.51}, "sites": [["C", "2i", -0.0025, 0.2669, 0.0471], ["C", "2i", 0.0052, 0.5236, 0.197], ["C", "2i", 0.0317, 0.8214, 0.0743], ["C", "2i", 0.0945, 0.0807, 0.8888], ["C", "2i", 0.1107, 0.4677, 0.2954], ["C", "2i", 0.1254, 0.6943, 0.4602], ["C", "2i", 0.1522, 0.2537, 0.135], ["C", "2i", 0.1598, 0.5565, 0.4187], ["C", "2i", 0.1739, 0.3358, 0.2659], ["C", "2i", 0.1893, 0.7688, 0.584], ["C", "2i", 0.255, 0.0735, 0.9715], ["C", "2i", 0.2596, 0.2819, 0.3658], ["C", "2i", 0.2842, 0.1598, 0.0926], ["C", "2i", 0.2962, 0.3699, 0.4833], ["C", "2i", 0.3062, 0.1335, 0.3492], ["C", "2i", 0.3515, 0.1958, 0.6022], ["C", "2i", 0.3703, 0.3343, 0.5966], ["C", "2i", 0.4026, 0.1662, 0.7161], ["C", "2i", 0.4463, 0.4387, 0.705], ["C", "2i", 0.4779, 0.2714, 0.8223], ["C", "2i", 0.4972, 0.5925, 0.1833], ["H", "2i", 0.052, 0.7482, 0.3987], ["H", "2i", 0.0783, 0.3919, 0.7634], ["H", "2i", 0.0737, 0.0116, 0.7948], ["H", "2i", 0.099, 0.5612, 0.1437], ["H", "2i", 0.1531, 0.8109, 0.1397], ["H", "2i", 0.226, 0.066, 0.2634], ["H", "2i", 0.3559, -0.0002, 0.9397], ["H", "2i", 0.4122, 0.1564, 0.1554], ["H", "2i", 0.3806, 0.0607, 0.721], ["H", "2i", 0.4547, 0.1217, 0.3453], ["H", "2i", 0.4362, 0.5109, 0.1006], ["H", "2i", 0.4571, 0.5452, 0.7008], ["H", "2i", 0.4844, 0.7532, 0.0897], ["O", "2i", 0.2599, 0.5052, 0.5065], ["N", "2i", 0.2454, 0.8294, 0.6877], ["S", "2i", 0.1619, 0.6079, 0.9103], ["S", "2i", 0.2459, 0.0634, 0.4716]], "relaxed_in": "r²SCAN+rVV10", "starting_structure": "a measured one from the Crystallography Open Database"}, "values": {"band_gap_eV": 2.03, "gap_type": "direct", "valence_top_at": "zone-boundary point k = (0, 0, 0.5)", "conduction_bottom_at": "zone-boundary point k = (0, 0, 0.5)", "least_direct_gap_eV": 2.03, "band_gap_with_spin_orbit_eV": 2.03}, "ground_state": {"method": "r²SCAN+rVV10", "program": "dft", "energy_above_hull_meV_per_atom": 242, "band_gap_eV": 1.44, "magnetic_order": "none"}, "notes_on_the_results": {"notes": ["Spin–orbit coupling doesn't change the gap in r²SCAN on this structure, and so is taken not to change HSE06's."]}, "run_times": {"this_property": ["HSE06 single point with band energies (76 atoms, 12 k-points, bands at 4 k-points): 40 s on 32 vCPUs (Intel Xeon).", "r²SCAN single point, 2 runs (76 atoms): 11 s (12 k-points) and 27 s (54 k-points) on 16 vCPUs (Intel Xeon).", "r²SCAN single point with band energies, 2 runs (76 atoms, 12 k-points): 35 s (bands at 38 k-points) and 41 s (bands at 69 k-points) on 16 vCPUs (Intel Xeon).", "r²SCAN+SOC single point with band energies (76 atoms, 12 k-points, with a search for the band edges over many further k-points): 53 s on 16 vCPUs (Intel Xeon).", "Together these used 66 vCPU-minutes.", "Of these, the runs added for a study of the band edges with spin–orbit coupling (methods run: r²SCAN, r²SCAN+SOC) used 45 vCPU-minutes.", "A calculation may also rest on runs that weren't added for it."]}}